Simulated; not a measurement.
{"formula": "Y2CoZn", "space_group": "P2_1/m", "property": "relaxed structure and formation energy", "method": {"name": "r²SCAN", "program": "dft", "known_error": "On magnetic metals in our tests, it missed measured formation enthalpies by 0.08 eV per atom and volumes by 2% on average. Its competing phases and elements may have used any of our builds. Put on one zero, their energies agreed within 0.13 meV per atom in nine of ten, but about one magnetic run in fifty ended in another state."}, "notes": ["A learned potential took the relaxation's first steps, and DFT finished it. No distortion of lower symmetry was looked for, except any that an order of spins or orbitals brings, so the crystal may be unstable against one.", "The hull is built from a list of measured and predicted phases of these elements, in the same method. Most of those were relaxed by a learned potential and then loosely by DFT, which in a few left the potential's cell as it was.", "In our tests the cohesive energies of 22 transition metals missed by 0.4 eV per atom on average, and a compound carries its elements' errors in proportion.", "The states at the Fermi level are averaged over about 0.1 eV.", "A label such as Y1 counts that element's sites, in the structure's order.", "The formation energy is relative to hcp Y (ferromagnetic in r²SCAN, unlike the real metal; the moments lower that metal by about 40 meV per Y atom), ferromagnetic fcc Co (lower in r²SCAN than its usual form) and hcp Zn.", "r²SCAN puts the magnetic metals Cr, Fe and Co too low in energy beside many of their compounds, so one that has been made can seem unstable, most of all where that element is among its competing phases. In our tests, the formation energies of CoSb, Co₂P, Zr₂Co, HfCo₂, FeGe, FeSi and Cr₃Si lay about 0.1 to 0.2 eV per atom above measured ones, but those of Pt's alloys with Cr or Fe (CrPt₃, FePt, FePt₃ and Fe₃Pt) lay about as far below.", "r²SCAN can give a metal moments that are too large, or that the real one lacks, and can choose the wrong order."], "structure": {"cell": {"a": 5.833, "b": 4.079, "c": 7.892, "beta": 110.7}, "sites": [["Y", "2e", 0.2111, 0.25, 0.4387], ["Y", "2e", 0.2213, 0.25, 0.9178], ["Co", "2e", 0.6274, 0.25, 0.2812], ["Zn", "2e", 0.6412, 0.25, 0.7834]], "relaxed_in": "r²SCAN", "before_relaxation": {"source": "a calculated one from the Alexandria database", "space_group": "P2_1/m", "cell": {"a": 5.822, "b": 4.058, "c": 7.888, "beta": 111}, "sites": [["Y", "2e", 0.2108, 0.25, 0.4425], ["Y", "2e", 0.2227, 0.25, 0.9148], ["Co", "2e", 0.64, 0.25, 0.2818], ["Zn", "2e", 0.6435, 0.25, 0.7842]]}}, "values": {"formation_energy_eV_per_atom": -0.171, "energy_above_hull_meV_per_atom": 82, "cohesive_energy_eV_per_atom": 3.78, "band_gap_eV": 0.0, "states_at_fermi_level_per_eV_per_atom": 0.72, "unenhanced_sommerfeld_coefficient_mJ_per_K2_per_mol_of_atoms": 1.7, "density_g_per_cm3": 5.71, "volume_Å3_per_atom": 21.96, "magnetic_order": "antiferromagnetic", "kind_of_order_is_decided_in_this_method": true, "net_moment_μB_per_formula_unit": 0.0, "dimensions_of_bonding": 3, "is_polar": false, "nearest_neighbours_Å": {"Co–Zn": 2.51, "Y–Co": 2.9}, "neighbours": {"Y1": "4 Co (2 at 2.91, 1 at 3.10 and 1 at 3.18 Å), 3 Zn (1 at 2.98 and 2 at 3.01 Å) and 7 Y (2 at 3.58, 2 at 3.66 and 3 at 3.76 Å)", "Y2": "3 Co (2 at 2.90 and 1 at 3.01 Å), 4 Zn (1 at 2.99, 2 at 3.00 and 1 at 3.17 Å) and 7 Y at 3.66 to 3.86 Å", "Co": "2 Zn at 2.51 Å (109° apart) and 7 Y at 2.90 to 3.18 Å", "Zn": "2 Co at 2.51 Å (109° apart) and 7 Y at 2.98 to 3.17 Å"}, "lowest_mixture_of_other_formulas": [{"formula": "Y4CoZn3", "space_group": "P4/mmm", "share_of_atoms": 0.667, "formation_energy_eV_per_atom": -0.322, "structure_is_from": "Alexandria"}, {"formula": "YCo", "space_group": "R-3m", "share_of_atoms": 0.333, "formation_energy_eV_per_atom": -0.116, "structure_is_from": "the Materials Project"}], "energy_above_that_mixture_meV_per_atom": 82}, "notes_on_the_results": {"notes": ["Another structure of this formula, one built by analogy in space group Fm-3m, lies 58 meV per atom below the crystal. That structure has a formation energy of −0.229 eV per atom and 21.2 Å³ per atom, and is listed with 4 atoms in its primitive cell. On its own mesh of k-points, that structure's gap is zero in r²SCAN."]}, "run_times": {"relaxation_and_ground_state": ["The learned potential PET-OMat, first guess at the structure, which DFT may not use (8 atoms): 15 s on 4 vCPUs (AMD EPYC).", "r²SCAN single point, 2 runs (8 atoms): 21 s (240 k-points, light settings) and 25 s (50 k-points, spin-polarised) on 4 vCPUs (Intel Xeon).", "r²SCAN single point, 15 runs (spin-polarised): from 8 s (8 atoms, 240 k-points, light settings) to 95 s (8 atoms, 528 k-points) on 16 vCPUs, summing to 7.2 min.", "r²SCAN relaxation, 2 runs (8 atoms, 240 k-points, spin-polarised): 21 s (7 steps) and 94 s (8 steps) on 16 vCPUs.", "r²SCAN single point with band energies (8 atoms, 528 k-points, bands at 344 k-points, spin-polarised): 1.9 min on 16 vCPUs (Intel Xeon).", "Together these used 3.0 vCPU-hours."]}}